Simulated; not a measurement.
{"formula": "MnTi2S6", "space_group": "P-3m1", "property": "band gap", "method": {"name": "HSE06, without phonons or spin–orbit coupling", "program": "dft", "known_error": "In our tests on 44 magnetic insulators of 3d metals, HSE06 missed the measured gap, mostly an edge of absorption, by 0.7 eV on average, and was usually too wide."}, "notes": ["The least direct gap is taken within one spin.", "HSE06 can hold up moments and open a false gap in a compound that is really a metal, as many with one d electron or a mixed valence are.", "The remaining notes are on the crystal's structure and ground state.", "r²SCAN+rVV10 can choose the wrong magnetic order, or give one to a crystal that really has none."], "caution": "The crystal's structure or ground state is in some doubt; see the notes after the results.", "structure": {"cell": {"a": 3.395, "c": 17.052}, "sites": [["Mn", "1a", 0, 0, 0], ["Ti", "2c", 0, 0, 0.3312], ["S", "2d", "1/3", "2/3", 0.0756], ["S", "2d", "1/3", "2/3", 0.414], ["S", "2d", "1/3", "2/3", 0.7516]], "relaxed_in": "r²SCAN+rVV10", "starting_structure": "a calculated one, made by putting other elements into a structure from the Materials Project or the Crystallography Open Database and relaxing it with the learned potential PET-OMat"}, "values": {"band_gap_eV": 0.58, "gap_type": "indirect", "valence_top_at": "Γ", "conduction_bottom_at": "L", "least_direct_gap_eV": 1.1, "least_direct_gap_at": "Γ"}, "ground_state": {"method": "r²SCAN+rVV10", "program": "dft", "energy_above_hull_meV_per_atom": 1, "band_gap_eV": 0.16, "magnetic_order": "ferromagnetic", "kind_of_order_is_decided_in_this_method": false}, "notes_on_the_results": {"notes": ["Both edges belong to the majority spin.", "The remaining notes are on the crystal's structure and ground state.", "The magnetic order is undecided, since the lowest states are too close to rank with confidence.", "Calculated moments can open a gap as narrow as this crystal's in one that is really a metal, as r²SCAN's do in TaSe₂, though a real gap may also be wider."]}, "run_times": {"this_property": ["HSE06 single point with band energies (9 atoms, 36 k-points, bands at 3 k-points, spin-polarised): 12 s on 16 vCPUs (AMD EPYC).", "PBEsol+U single point, 6 runs (9 atoms, 25 k-points, spin-polarised): 4 to 8 s each on 4 vCPUs, summing to 31 s.", "PBEsol+U search for the lowest filling of the orbitals (9 atoms, 25 k-points, spin-polarised, light settings): 4 s on 4 vCPUs (Intel Xeon Platinum 8488C).", "HSE06 single point with band energies (9 atoms, 36 k-points, bands at 3 k-points, spin-polarised): 41 s on 16 vCPUs (Intel Xeon).", "Together these used 16 vCPU-minutes."]}}